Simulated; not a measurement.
{"formula": "Ba2CeZnSe5", "space_group": "Cmc2_1", "property": "band gap", "method": {"name": "HSE06, without phonons or spin–orbit coupling, but for the values that name the coupling", "program": "dft", "known_error": "In our three tests on gaps that end in an empty f level, HSE06 without spin–orbit coupling lay 0 to 1.1 eV above the measured optical gap."}, "notes": ["HSE06's band edges were sought on its k-mesh, at points where the ground state's bands lie at or near their edges, and where its own levels pointed to a narrower gap. So a place that symmetry doesn't fix is usually taken from those bands, and is only rough.", "The change that spin–orbit coupling makes to the gap is from HSE06 made self-consistent with it.", "Coordinates of k are in the reciprocal axes of the conventional cell.", "The remaining notes are on the crystal's structure and ground state.", "r²SCAN leaves the 4f electron of trivalent Ce at the Fermi level, which can make an insulator a metal. A partly filled 4f shell has several states in r²SCAN, and a calculation can end in one that is up to 0.1 eV per atom above the lowest."], "caution": "The crystal's structure or ground state is in some doubt; see the notes after the results.", "values": {"band_gap_eV": 1.46, "gap_type": "indirect", "valence_top_at": "Γ", "conduction_bottom_at": "near k = (0.49, 0.23, 0.21)", "least_direct_gap_eV": 1.72, "least_direct_gap_at": "Γ", "band_gap_with_spin_orbit_eV": 1.31, "least_direct_gap_with_spin_orbit_eV": 1.57}, "structure": {"cell": {"a": 4.299, "b": 18.479, "c": 13.192}, "sites": [["Ba", "4a", 0, 0.1141, 0], ["Ba", "4a", 0, 0.1221, 0.363], ["Ce", "4a", 0, 0.1999, 0.6697], ["Zn", "4a", 0, 0.4441, 0.2577], ["Se", "4a", 0, 0.0452, 0.6594], ["Se", "4a", 0, 0.2964, 0.0267], ["Se", "4a", 0, 0.3093, 0.3173], ["Se", "4a", 0, 0.3498, 0.6798], ["Se", "4a", 0, 0.5016, 0.4191]], "relaxed_in": "r²SCAN+rVV10", "starting_structure": "a calculated one from the Alexandria database"}, "ground_state": {"method": "r²SCAN+rVV10", "program": "dft", "energy_above_hull_meV_per_atom": 8, "band_gap_eV": 0.68, "magnetic_order": "none"}, "notes_on_the_results": {"notes": ["The remaining notes are on the crystal's structure and ground state.", "Its Ce comes out tetravalent, with no moment, which is doubtful in a compound without N, O, F or Cl: in our tests Ce was trivalent in all 30 such compounds that had a gap and a measured structure, though most of their formulas ask for that. So the real crystal, if it exists, may have moments on Ce, and then a narrower gap or none, whatever the method's usual error."]}, "run_times": {"this_property": ["HSE06 single point with band energies (18 atoms, 40 k-points, bands at 4 k-points): 7.0 min on 32 vCPUs (Intel Xeon).", "HSE06 single point with band energies (18 atoms, 10 k-points, bands at 5 k-points): 5.4 min on 16 vCPUs (Intel Xeon).", "r²SCAN+SOC single point with band energies (18 atoms, 24 k-points, with a search for the band edges over many further k-points): 45 s on 16 vCPUs (Intel Xeon).", "HSE06+SOC single point with band energies (18 atoms, 10 k-points, bands at 2 k-points): 25 min on 32 vCPUs (Intel Xeon).", "r²SCAN single point, 2 runs (18 atoms): 43 s (20 k-points) and 56 s (80 k-points) on 4 vCPUs (Intel Xeon).", "r²SCAN single point with band energies, 2 runs (18 atoms, 80 k-points): 34 s (bands at 19 k-points) and 70 s (bands at 69 k-points) on 16 vCPUs (Intel Xeon).", "Together these used 20 vCPU-hours."]}}